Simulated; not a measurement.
{"material": "amorphous Ta₅₉Hf₁₈Zr₁₈Si₅ oxide", "nominal_atomic_percent": {"Hf": 5.46, "O": 69.65, "Si": 1.52, "Ta": 17.91, "Zr": 5.46}, "how_its_cells_were_made": "The learned potential PET-MAD-S 1.6 cooled 6 melts of about 100 atoms (starting temperature 4200 to 4400 K) at 92 to 98 K/ps, with its pressure corrected to DFT's, to 45% of their starting temperature, and then to 300 K in a few ps. VASP, in r²SCAN+rVV10 without spin, then relaxed each glass's atoms and volume at 0 K. Springs kept the hot anions from pairing. So fast a quench leaves more disorder than a real glass has, and the composition may really crystallise or unmix.", "cell": "Number 1 of 6. One cell's values scatter about the glass's.", "atoms_in_the_cell": {"Hf": 5, "O": 69, "Si": 2, "Ta": 18, "Zr": 5}, "structure": {"method": "A learned potential's quench, last relaxed in r²SCAN+rVV10 by our DFT code.", "cubic_cell_side_angstrom": 10.998, "positions_angstrom": {"Hf": [[1.6, 3.34, 2.79], [9.6, 10.68, 1.56], [7.61, 5.54, 7.73], [7.68, 4.03, 5.17], [5.15, 6.94, 5.09]], "O": [[9.69, 2.38, 10.24], [5.2, 0.42, 4.49], [3.52, 7.63, 0.69], [8.7, 7.83, 3.66], [5.19, 8.29, 6.72], [10.9, 3.05, 1.57], [0.79, 6.4, 5.14], [7.51, 10.84, 5.15], [6.35, 5.45, 5.98], [9.98, 0.02, 5.68], [10.89, 7.14, 7.85], [0.86, 8.29, 10.35], [2.39, 7.22, 8.73], [8.51, 4.02, 1.16], [3.73, 7.8, 3.78], [3.77, 3.28, 8.1], [2.46, 10.24, 8.36], [1.57, 0.32, 6.02], [5.25, 4.81, 0.32], [3.69, 10.24, 5.83], [6.08, 6.51, 3.32], [3.38, 2.12, 3.13], [7.5, 6.95, 1.03], [3.68, 2.16, 5.82], [9.76, 8.77, 1.05], [3.5, 6.21, 5.99], [9.72, 9.53, 8.37], [10.05, 6.17, 1.76], [2.16, 2.45, 0.96], [4.63, 8.79, 9.4], [10.92, 4.34, 3.58], [4.52, 2.06, 10.64], [6.19, 3.31, 8.54], [7.35, 2.91, 3.43], [8.61, 10.94, 10.84], [1.39, 6.04, 0.29], [9.67, 8.4, 5.9], [8.96, 5.68, 5.95], [1.17, 1.87, 4.25], [7.59, 1.11, 8.71], [1.54, 1.82, 9.36], [10.42, 10.05, 3.37], [9.94, 1.92, 7.61], [8.24, 7.42, 7.91], [9.0, 1.39, 2.53], [7.85, 10.02, 2.77], [6.38, 2.58, 5.74], [8.51, 4.96, 3.56], [0.53, 4.2, 9.64], [3.19, 10.25, 0.55], [5.4, 8.91, 2.03], [5.3, 0.5, 7.34], [8.3, 4.72, 9.55], [7.2, 8.92, 9.91], [1.46, 5.24, 7.7], [9.51, 2.71, 4.92], [7.02, 9.73, 7.52], [6.28, 8.67, 4.59], [5.98, 6.31, 8.68], [8.27, 3.71, 7.14], [10.06, 6.54, 10.29], [1.14, 2.85, 6.76], [2.78, 4.89, 2.48], [1.72, 8.67, 6.39], [5.67, 0.93, 1.81], [3.07, 10.59, 3.07], [3.08, 4.55, 10.01], [1.46, 8.27, 2.21], [0.24, 0.42, 0.59]], "Si": [[9.67, 8.13, 7.5], [2.34, 10.09, 6.78]], "Ta": [[6.07, 8.18, 8.51], [0.85, 6.21, 9.42], [8.61, 2.67, 8.71], [5.81, 10.11, 5.89], [9.07, 9.69, 4.54], [0.18, 7.6, 1.03], [0.47, 2.11, 10.92], [1.84, 3.41, 8.35], [5.15, 2.27, 7.04], [3.01, 0.89, 4.6], [8.19, 10.32, 9.17], [1.86, 6.79, 6.57], [3.42, 8.81, 2.29], [10.8, 1.67, 5.84], [4.82, 3.69, 9.9], [6.93, 8.0, 2.62], [8.7, 5.68, 0.35], [9.32, 3.32, 2.78]], "Zr": [[9.92, 6.21, 4.34], [6.86, 0.96, 3.33], [3.77, 1.05, 1.33], [3.38, 5.63, 0.8], [2.73, 9.04, 9.93]]}}, "density": {"method": "The volume that VASP's r²SCAN+rVV10 gave after the learned potential's quench.", "known_error": "It was 4% from the measured density (root mean square) in 45 oxide glasses and dense films.", "g_per_cm3": 7.2}, "thermal_conductivity": {"method": "Calculated by the harmonic theory of Allen and Feldman, in r²SCAN+rVV10 without spin, by our plane-wave PAW DFT code. That relaxed the cell's atoms again at its volume, to 0.003 eV/Å, and found its force constants by perturbation theory, at 500 eV and Γ. They were interpolated to 4×4×4 wavevectors, with the long-ranged forces of the Born charges. A mode's diffusivity sums its couplings to the others by the heat flux, and we gave that sum's delta function a Gaussian's standard deviation of 1.2 meV, which is four spacings of the lower half of the modes. The modes have Bose–Einstein statistics, and the structure is frozen at every temperature. Anharmonicity, the long free paths of sound waves, any electrons' heat and a film's interfaces are left out.", "known_error": "It usually reads low, and it failed its check on films. For about 55 bulk oxide glasses at room temperature, it gave a median 0.8 of the measured value, and 0.65 to 1.1 for eight in ten. About a quarter of those were measured as diffusivities, which we multiplied by our own heat capacities. For 19 oxide and nitride films the median was 0.8 too, but that range was 0.5 to 1.6, and it predicted the changes between one laboratory's films no better than assuming none. In–Zn and In–Ga–Zn oxides read 0.45 to 0.75, and no oxide of Hf or Zr could be checked. Other temperatures are nearly unchecked, and the cold values can be much lower still, as Si₃N₄'s was at 100 K.", "at_300_k_w_per_m_k": 0.674, "along_x_y_and_z_at_300_k_w_per_m_k": [0.66, 0.69, 0.673], "by_temperature_w_per_m_k": {"100 K": 0.335, "150 K": 0.456, "200 K": 0.55, "250 K": 0.621, "300 K": 0.674, "400 K": 0.745, "500 K": 0.786, "600 K": 0.812}}, "dielectric_response": {"method": "Perturbation theory in r²SCAN+rVV10 by our DFT code, on a shifted 2×2×2 mesh, with the ions' part from the harmonic modes at Γ. One soft mode can dominate that part in a cell.", "known_error": "These weren't themselves checked against measurements. In 356 oxide cells both constants were a median 2% above those of a method in VASP, whose static constant erred by about 25% against measured oxides. That one was 1.6 to 1.8 times too high for five of nine films with much La or Zr, and only 0.4 to 0.6 of the four highest measured constants, those of Nb₂O₅, SrTa₂O₆, LaLuO₃ and a bismuth borate.", "electronic_dielectric_constant": 4.16, "static_dielectric_constant": 16.3, "mean_born_charges_e": {"Hf": 5.2, "O": -2.39, "Si": 3.86, "Ta": 5.85, "Zr": 5.16}}, "run_times": ["r²SCAN+rVV10 relaxation, perturbation theory with a field and Allen–Feldman sums in our DFT code (99 atoms): 587 s on 16 vCPUs (AMD EPYC)."]}